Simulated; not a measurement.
{"formula": "LiIrTl2H6", "space_group": "P-3m1", "property": "spin–orbit splittings at the band edges", "method": {"name": "r²SCAN with spin–orbit coupling", "program": "dft", "known_error": "In our tests on 11 semiconductors with no atom heavier than tellurium, r²SCAN's split-off energies were typically 5% under the measured ones (in Carrier and Wei, arXiv:cond-mat/0403409), while its gaps are usually too narrow, and its spin splittings have had only one test against measurement (Sakano et al., arXiv:1205.3005)."}, "notes": ["The bands, and so the gap, were made self-consistent with spin–orbit coupling, with no atom moved.", "The crystal has an inversion, which with time reversal keeps every level twofold, so no band's spins are split.", "The remaining notes are on the crystal's structure and ground state.", "The gap in r²SCAN is typically 20 to 30% too narrow, by our tests."], "values": {"r²SCAN_gap_without_the_coupling_eV": 2.13, "r²SCAN_gap_with_the_coupling_eV": 2.1, "valence_top_at": "M", "conduction_bottom_at": "L", "valence_spin_splitting_meV": 0, "valence_spin_splitting_coefficient_α_eV_Å": 0, "conduction_spin_splitting_meV": 0, "conduction_spin_splitting_coefficient_α_eV_Å": 0}, "structure": {"cell": {"a": 5.557, "c": 5.008}, "sites": [["Li", "1a", 0, 0, 0], ["Ir", "1b", 0, 0, 0.5], ["Tl", "2d", "1/3", "2/3", 0.2466], ["H", "6i", 0.1421, 0.8579, 0.693]], "relaxed_in": "r²SCAN", "starting_structure": "a calculated one, made by putting other elements into a structure from the Materials Project or the Crystallography Open Database and relaxing it with the learned potential PET-OMat"}, "ground_state": {"method": "r²SCAN", "program": "dft", "energy_above_hull_meV_per_atom": 8, "magnetic_order": "none"}, "notes_on_the_results": {"notes": ["Without the coupling, neither edge is a threefold level that lies clear of the other bands, so no split-off energy is given."]}, "run_times": {"this_property": ["r²SCAN+SOC single point with band energies (10 atoms, 80 k-points, with a search for the band edges over many further k-points): 4 s on 16 vCPUs (AMD EPYC)."]}}